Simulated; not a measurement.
{"formula": "Mg2HfZr3N6", "space_group": "C2/m", "property": "Bader charges", "method": {"name": "r²SCAN, with Bader's analysis of the density", "program": "our DFT code", "known_error": "In our tests on over 100 crystals, our DFT code's and VASP's mean charges of an element differed by 0.01 e in the median, and by about 0.3 e at most, in perchlorates, where our DFT code's match a calculation with all the electrons."}, "notes": ["A Bader charge is not an oxidation state: in a salt it's usually smaller, and in an alloy it also counts how the atoms share the space.", "Our own script averages the atoms' charges, and gives any maximum of the density on a bond between two like atoms of a non-metal or metalloid to those atoms.", "Electrons between the atoms, as in an electride, count as an atom's unless the density has a maximum there.", "The values leave out spin–orbit coupling."], "values": {"mean_charges_e": {"Mg": 1.73, "Hf": 2.26, "Zr": 2.13, "N": -2.02}, "mean_basin_volumes_Å3": {"Mg": 4.8, "Hf": 10.8, "Zr": 11.0, "N": 14.1}}, "structure": {"cell": {"a": 5.532, "b": 9.58, "c": 5.525, "beta": 109.4}, "sites": [["Mg", "4g", 0, 0.3338, 0], ["Hf", "2a", 0, 0, 0], ["Zr", "2d", 0, 0.5, 0.5], ["Zr", "4h", 0, 0.1698, 0.5], ["N", "4i", 0.2453, 0, 0.7492], ["N", "8j", 0.2473, 0.1647, 0.248]], "relaxed_in": "r²SCAN", "starting_structure": "a calculated one from the Alexandria database"}, "ground_state": {"method": "r²SCAN", "program": "our DFT code", "energy_above_hull_meV_per_atom": 46, "magnetic_order": "none"}, "run_times": {"this_property": ["Our DFT code, r²SCAN single point with Bader charges (12 atoms, 9×9×9 k-mesh): 21 s on 16 vCPUs (AMD EPYC)."]}}